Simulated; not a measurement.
{"series": "H₂O splitting across Ti–O in amorphous films", "what_changes": "the film", "about": "These values are gathered from the members' own records, and the series may have further members that aren't given here. A pair of members is compared in the methods that have both. The methods disagree on it if two put it in opposite orders, each by more than any stated margin, and it's otherwise too close to tell if one is within that margin. Signs are counted likewise. A percentage is null where the mean size is within the margin. Agreement between methods doesn't show that they're right.", "quantities": [{"quantity": "the lowest top over the free gas, in eV", "methods_and_checks": ["Plane-wave PAW DFT in VASP 6.6.1, at Γ, in periodic amorphous cells with no surface, which a learned potential quenched or annealed and DFT relaxed. The learned potential PET-MAD searched the bonds, and r²SCAN+rVV10 repeated a few. The other methods are single points at its structures. A molecule H–Y splits across a bond M–X, to give M–Y and X–H. It reacts, with no second one to help it, and energies have no zero-point term. A top is a path's highest saddle, and its barrier counts from the lowest minimum found before it, inside the film. A lowest value is among the few bonds that DFT repeated, and a typical one is a mean over about three near the potential's median. Energies over the free gas include the strain of making room in a cell of fixed volume, which a surface would spare, and which can outweigh the bonds' own energies in a dense film or for a large molecule. At a metal, Y usually ends among several cations, of which M is only one and needn't be the nearest, so a film's different bonds can give much the same products. In a silicate X may have no second Si, so that the reaction there cuts no bridge between two Si. These reactions missed our thin check against measurements: the lowest energies of reaction were about 1.1 eV (530%) too low, the measured ones lay between our lowest and typical ones, and one of three orders was wrong. In small molecules all four functionals put such tops about 0.2 eV (15%) under CCSD(T)'s, so their agreement doesn't bound the error. A typical value is also unsure by about 0.2 eV (11 to 27%), from the choice of bonds. In films with a metal, a harder search moved values by up to 0.4 eV (about half their size), and a large molecule's typical ones by far more."], "members": [{"member": "amorphous SrTiO₃", "note": "Of the 7 bonds studied, the molecule splits at another bond first at 1. By the potential, the molecule splits at another bond first at 4 of 24 random bonds, so it may have easier ways to react. M and X stay bonded. The path's own end is only 0.01 eV under its top, so the way on to the products' lowest form may pass higher.", "r²SCAN+rVV10": -0.64, "r²SCAN": -0.4, "rev-vdW-DF2": -0.36, "PBE0-D3(BJ)": -0.64}, {"member": "amorphous TiO₂", "note": "M and X stay bonded.", "r²SCAN+rVV10": -0.45, "r²SCAN": -0.17, "rev-vdW-DF2": -0.25, "PBE0-D3(BJ)": -0.33}, {"member": "amorphous TiSi₂O₆", "r²SCAN+rVV10": -0.59, "r²SCAN": -0.37, "rev-vdW-DF2": -0.36, "PBE0-D3(BJ)": -0.48}], "agreement": {"margin": 0.1, "all methods": {"on_each_member's_sign": {"agree": 3, "disagree": 0}, "on_each_pair's_order": {"agree": 2, "disagree": 0, "too_close_to_tell": 1}}, "r²SCAN against r²SCAN+rVV10": {"on_each_member's_sign": {"agree": 3, "disagree": 0}, "on_each_pair's_order": {"agree": 2, "disagree": 0, "too_close_to_tell": 1}, "mean_difference": 0.247, "mean_absolute_difference_as_percent_of_the_mean_size": 44.0, "mean_absolute_difference_in_changes_between_members_as_percent_of_their_mean_size": 31.6}, "rev-vdW-DF2 against r²SCAN+rVV10": {"on_each_member's_sign": {"agree": 3, "disagree": 0}, "on_each_pair's_order": {"agree": 2, "disagree": 0, "too_close_to_tell": 1}, "mean_difference": 0.237, "mean_absolute_difference_as_percent_of_the_mean_size": 42.3, "mean_absolute_difference_in_changes_between_members_as_percent_of_their_mean_size": 42.1}, "PBE0-D3(BJ) against r²SCAN+rVV10": {"on_each_member's_sign": {"agree": 3, "disagree": 0}, "on_each_pair's_order": {"agree": 2, "disagree": 0, "too_close_to_tell": 1}, "mean_difference": 0.0767, "mean_absolute_difference_as_percent_of_the_mean_size": 13.7, "mean_absolute_difference_in_changes_between_members_as_percent_of_their_mean_size": 63.2}}}, {"quantity": "the barrier at the bond with the lowest top, in eV", "methods_and_checks": ["Plane-wave PAW DFT in VASP 6.6.1, at Γ, in periodic amorphous cells with no surface, which a learned potential quenched or annealed and DFT relaxed. The learned potential PET-MAD searched the bonds, and r²SCAN+rVV10 repeated a few. The other methods are single points at its structures. A molecule H–Y splits across a bond M–X, to give M–Y and X–H. It reacts, with no second one to help it, and energies have no zero-point term. A top is a path's highest saddle, and its barrier counts from the lowest minimum found before it, inside the film. A lowest value is among the few bonds that DFT repeated, and a typical one is a mean over about three near the potential's median. Energies over the free gas include the strain of making room in a cell of fixed volume, which a surface would spare, and which can outweigh the bonds' own energies in a dense film or for a large molecule. At a metal, Y usually ends among several cations, of which M is only one and needn't be the nearest, so a film's different bonds can give much the same products. In a silicate X may have no second Si, so that the reaction there cuts no bridge between two Si. These reactions missed our thin check against measurements: the lowest energies of reaction were about 1.1 eV (530%) too low, the measured ones lay between our lowest and typical ones, and one of three orders was wrong. In small molecules all four functionals put such tops about 0.2 eV (15%) under CCSD(T)'s, so their agreement doesn't bound the error. A typical value is also unsure by about 0.2 eV (11 to 27%), from the choice of bonds. In films with a metal, a harder search moved values by up to 0.4 eV (about half their size), and a large molecule's typical ones by far more."], "members": [{"member": "amorphous SrTiO₃", "note": "Of the 7 bonds studied, the molecule splits at another bond first at 1. By the potential, the molecule splits at another bond first at 4 of 24 random bonds, so it may have easier ways to react. M and X stay bonded. The path's own end is only 0.01 eV under its top, so the way on to the products' lowest form may pass higher.", "rev-vdW-DF2": 0.34, "PBE0-D3(BJ)": 0.27}, {"member": "amorphous TiO₂", "note": "M and X stay bonded.", "r²SCAN+rVV10": 0.59, "r²SCAN": 0.58, "rev-vdW-DF2": 0.61, "PBE0-D3(BJ)": 0.51}, {"member": "amorphous TiSi₂O₆", "r²SCAN+rVV10": 0.51, "r²SCAN": 0.51, "rev-vdW-DF2": 0.52, "PBE0-D3(BJ)": 0.52}]}, {"quantity": "the lowest energy of reaction, in eV", "methods_and_checks": ["Plane-wave PAW DFT in VASP 6.6.1, at Γ, in periodic amorphous cells with no surface, which a learned potential quenched or annealed and DFT relaxed. The learned potential PET-MAD searched the bonds, and r²SCAN+rVV10 repeated a few. The other methods are single points at its structures. A molecule H–Y splits across a bond M–X, to give M–Y and X–H. It reacts, with no second one to help it, and energies have no zero-point term. A top is a path's highest saddle, and its barrier counts from the lowest minimum found before it, inside the film. A lowest value is among the few bonds that DFT repeated, and a typical one is a mean over about three near the potential's median. Energies over the free gas include the strain of making room in a cell of fixed volume, which a surface would spare, and which can outweigh the bonds' own energies in a dense film or for a large molecule. At a metal, Y usually ends among several cations, of which M is only one and needn't be the nearest, so a film's different bonds can give much the same products. In a silicate X may have no second Si, so that the reaction there cuts no bridge between two Si. These reactions missed our thin check against measurements: the lowest energies of reaction were about 1.1 eV (530%) too low, the measured ones lay between our lowest and typical ones, and one of three orders was wrong. In small molecules all four functionals put such tops about 0.2 eV (15%) under CCSD(T)'s, so their agreement doesn't bound the error. A typical value is also unsure by about 0.2 eV (11 to 27%), from the choice of bonds. In films with a metal, a harder search moved values by up to 0.4 eV (about half their size), and a large molecule's typical ones by far more."], "members": [{"member": "amorphous SrTiO₃", "note": "M and X stay bonded.", "r²SCAN+rVV10": -1.39, "r²SCAN": -1.14, "rev-vdW-DF2": -1.15, "PBE0-D3(BJ)": -1.38}, {"member": "amorphous TiO₂", "note": "M and X stay bonded.", "r²SCAN+rVV10": -0.9, "r²SCAN": -0.59, "rev-vdW-DF2": -0.65, "PBE0-D3(BJ)": -0.76}, {"member": "amorphous TiSi₂O₆", "r²SCAN+rVV10": -1.66, "r²SCAN": -1.42, "rev-vdW-DF2": -1.34, "PBE0-D3(BJ)": -1.56}], "agreement": {"margin": 0.1, "all methods": {"on_each_member's_sign": {"agree": 3, "disagree": 0}, "on_each_pair's_order": {"agree": 3, "disagree": 0}}, "r²SCAN against r²SCAN+rVV10": {"on_each_member's_sign": {"agree": 3, "disagree": 0}, "on_each_pair's_order": {"agree": 3, "disagree": 0}, "mean_difference": 0.267, "mean_absolute_difference_as_percent_of_the_mean_size": 20.3, "mean_absolute_difference_in_changes_between_members_as_percent_of_their_mean_size": 9.2}, "rev-vdW-DF2 against r²SCAN+rVV10": {"on_each_member's_sign": {"agree": 3, "disagree": 0}, "on_each_pair's_order": {"agree": 3, "disagree": 0}, "mean_difference": 0.27, "mean_absolute_difference_as_percent_of_the_mean_size": 20.5, "mean_absolute_difference_in_changes_between_members_as_percent_of_their_mean_size": 10.5}, "PBE0-D3(BJ) against r²SCAN+rVV10": {"on_each_member's_sign": {"agree": 3, "disagree": 0}, "on_each_pair's_order": {"agree": 3, "disagree": 0}, "mean_difference": 0.0833, "mean_absolute_difference_as_percent_of_the_mean_size": 6.3, "mean_absolute_difference_in_changes_between_members_as_percent_of_their_mean_size": 17.1}}}, {"quantity": "a typical top over the free gas, in eV", "methods_and_checks": ["Plane-wave PAW DFT in VASP 6.6.1, at Γ, in periodic amorphous cells with no surface, which a learned potential quenched or annealed and DFT relaxed. The learned potential PET-MAD searched the bonds, and r²SCAN+rVV10 repeated a few. The other methods are single points at its structures. A molecule H–Y splits across a bond M–X, to give M–Y and X–H. It reacts, with no second one to help it, and energies have no zero-point term. A top is a path's highest saddle, and its barrier counts from the lowest minimum found before it, inside the film. A lowest value is among the few bonds that DFT repeated, and a typical one is a mean over about three near the potential's median. Energies over the free gas include the strain of making room in a cell of fixed volume, which a surface would spare, and which can outweigh the bonds' own energies in a dense film or for a large molecule. At a metal, Y usually ends among several cations, of which M is only one and needn't be the nearest, so a film's different bonds can give much the same products. In a silicate X may have no second Si, so that the reaction there cuts no bridge between two Si. These reactions missed our thin check against measurements: the lowest energies of reaction were about 1.1 eV (530%) too low, the measured ones lay between our lowest and typical ones, and one of three orders was wrong. In small molecules all four functionals put such tops about 0.2 eV (15%) under CCSD(T)'s, so their agreement doesn't bound the error. A typical value is also unsure by about 0.2 eV (11 to 27%), from the choice of bonds. In films with a metal, a harder search moved values by up to 0.4 eV (about half their size), and a large molecule's typical ones by far more."], "members": [{"member": "amorphous SrTiO₃", "note": "It's over 3 bonds. M and X stay bonded at 2 of them. A doubt at one of them: The path's own end is only 0.05 eV under its top, so the way on to the products' lowest form may pass higher.", "r²SCAN+rVV10": 0.54, "r²SCAN": 0.79, "rev-vdW-DF2": 0.74, "PBE0-D3(BJ)": 0.63}, {"member": "amorphous TiO₂", "note": "It's over 3 bonds. M and X stay bonded at 3 of them. A doubt at one of them: The path's own end is only 0.18 eV under its top, so the way on to the products' lowest form may pass higher. A doubt at one of them: The path's own end is only 0.01 eV under its top, so the way on to the products' lowest form may pass higher.", "r²SCAN+rVV10": 1.1, "r²SCAN": 1.39, "rev-vdW-DF2": 1.27, "PBE0-D3(BJ)": 1.21}, {"member": "amorphous TiSi₂O₆", "note": "It's over 3 bonds. M and X stay bonded at 3 of them. A doubt at one of them: The path's own end is only 0.10 eV under its top, so the way on to the products' lowest form may pass higher.", "r²SCAN+rVV10": 0.37, "r²SCAN": 0.57, "rev-vdW-DF2": 0.49, "PBE0-D3(BJ)": 0.51}], "agreement": {"margin": 0.1, "all methods": {"on_each_member's_sign": {"agree": 3, "disagree": 0}, "on_each_pair's_order": {"agree": 3, "disagree": 0}}, "r²SCAN against r²SCAN+rVV10": {"on_each_member's_sign": {"agree": 3, "disagree": 0}, "on_each_pair's_order": {"agree": 3, "disagree": 0}, "mean_difference": 0.247, "mean_absolute_difference_as_percent_of_the_mean_size": 36.8, "mean_absolute_difference_in_changes_between_members_as_percent_of_their_mean_size": 12.3}, "rev-vdW-DF2 against r²SCAN+rVV10": {"on_each_member's_sign": {"agree": 3, "disagree": 0}, "on_each_pair's_order": {"agree": 3, "disagree": 0}, "mean_difference": 0.163, "mean_absolute_difference_as_percent_of_the_mean_size": 24.4, "mean_absolute_difference_in_changes_between_members_as_percent_of_their_mean_size": 11.0}, "PBE0-D3(BJ) against r²SCAN+rVV10": {"on_each_member's_sign": {"agree": 3, "disagree": 0}, "on_each_pair's_order": {"agree": 3, "disagree": 0}, "mean_difference": 0.113, "mean_absolute_difference_as_percent_of_the_mean_size": 16.9, "mean_absolute_difference_in_changes_between_members_as_percent_of_their_mean_size": 6.8}}}, {"quantity": "a typical energy of reaction, in eV", "methods_and_checks": ["Plane-wave PAW DFT in VASP 6.6.1, at Γ, in periodic amorphous cells with no surface, which a learned potential quenched or annealed and DFT relaxed. The learned potential PET-MAD searched the bonds, and r²SCAN+rVV10 repeated a few. The other methods are single points at its structures. A molecule H–Y splits across a bond M–X, to give M–Y and X–H. It reacts, with no second one to help it, and energies have no zero-point term. A top is a path's highest saddle, and its barrier counts from the lowest minimum found before it, inside the film. A lowest value is among the few bonds that DFT repeated, and a typical one is a mean over about three near the potential's median. Energies over the free gas include the strain of making room in a cell of fixed volume, which a surface would spare, and which can outweigh the bonds' own energies in a dense film or for a large molecule. At a metal, Y usually ends among several cations, of which M is only one and needn't be the nearest, so a film's different bonds can give much the same products. In a silicate X may have no second Si, so that the reaction there cuts no bridge between two Si. These reactions missed our thin check against measurements: the lowest energies of reaction were about 1.1 eV (530%) too low, the measured ones lay between our lowest and typical ones, and one of three orders was wrong. In small molecules all four functionals put such tops about 0.2 eV (15%) under CCSD(T)'s, so their agreement doesn't bound the error. A typical value is also unsure by about 0.2 eV (11 to 27%), from the choice of bonds. In films with a metal, a harder search moved values by up to 0.4 eV (about half their size), and a large molecule's typical ones by far more."], "members": [{"member": "amorphous SrTiO₃", "note": "It's over 3 bonds. M and X stay bonded at 2 of them.", "r²SCAN+rVV10": -0.26, "r²SCAN": 0.0, "rev-vdW-DF2": -0.03, "PBE0-D3(BJ)": -0.17}, {"member": "amorphous TiO₂", "note": "It's over 3 bonds. M and X stay bonded at 3 of them.", "r²SCAN+rVV10": 0.46, "r²SCAN": 0.76, "rev-vdW-DF2": 0.64, "PBE0-D3(BJ)": 0.63}, {"member": "amorphous TiSi₂O₆", "note": "It's over 3 bonds. M and X stay bonded at 3 of them.", "r²SCAN+rVV10": -0.04, "r²SCAN": 0.17, "rev-vdW-DF2": 0.11, "PBE0-D3(BJ)": 0.13}], "agreement": {"margin": 0.1, "all methods": {"on_each_member's_sign": {"agree": 1, "disagree": 0, "too_close_to_tell": 2}, "on_each_pair's_order": {"agree": 3, "disagree": 0}}, "r²SCAN against r²SCAN+rVV10": {"on_each_member's_sign": {"agree": 1, "disagree": 0, "too_close_to_tell": 2}, "on_each_pair's_order": {"agree": 3, "disagree": 0}, "mean_difference": 0.257, "mean_absolute_difference_as_percent_of_the_mean_size": 101.3, "mean_absolute_difference_in_changes_between_members_as_percent_of_their_mean_size": 12.5}, "rev-vdW-DF2 against r²SCAN+rVV10": {"on_each_member's_sign": {"agree": 1, "disagree": 0, "too_close_to_tell": 2}, "on_each_pair's_order": {"agree": 3, "disagree": 0}, "mean_difference": 0.187, "mean_absolute_difference_as_percent_of_the_mean_size": 73.7, "mean_absolute_difference_in_changes_between_members_as_percent_of_their_mean_size": 11.1}, "PBE0-D3(BJ) against r²SCAN+rVV10": {"on_each_member's_sign": {"agree": 2, "disagree": 0, "too_close_to_tell": 1}, "on_each_pair's_order": {"agree": 3, "disagree": 0}, "mean_difference": 0.143, "mean_absolute_difference_as_percent_of_the_mean_size": 56.6, "mean_absolute_difference_in_changes_between_members_as_percent_of_their_mean_size": 11.1}}}]}